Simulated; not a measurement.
{"formula": "CaZrCu4Al2", "space_group": "P-6m2", "property": "plasma frequency and Fermi velocity", "method": {"name": "r²SCAN", "program": "The DFT code and BoltzTraP2 26.3.1", "known_error": "In our tests on 28 metals, its plasma frequencies missed the measured ones by 13% in the median and were mostly too high, most of all in the magnets Fe and FeSn, at 1.7 and 2.6 times the measured."}, "notes": ["BoltzTraP2 interpolated the bands from 312 irreducible k-points. The sums over the Fermi surface are at 300 K, without spin–orbit coupling. The plasma frequency is Drude's, unscreened. All electrons are taken to have one mean free path λ, which isn't calculated. Correlations that make electrons heavier are left out."], "structure": {"cell": {"a": 4.244, "c": 8.537}, "sites": [["Ca", "1a", 0, 0, 0], ["Zr", "1d", "1/3", "2/3", 0.5], ["Cu", "2g", 0, 0, 0.3435], ["Cu", "2h", "1/3", "2/3", 0.1924], ["Al", "2i", "2/3", "1/3", 0.2876]], "relaxed_in": "r²SCAN", "starting_structure": "a calculated one from the Open Quantum Materials Database"}, "values": {"plasma_frequency_eV": 3.65, "rms_fermi_velocity_1e5_m_per_s": 4.39, "resistivity_times_mean_free_path_1e-16_ohm_m2": 18.2, "lowest_plasma_frequency_eV": 2.05, "highest_plasma_frequency_eV": 4.23, "resistivity_times_mean_free_path_along_best_axis_1e-16_ohm_m2": 14.3, "resistivity_times_mean_free_path_along_worst_axis_1e-16_ohm_m2": 39.2}, "ground_state": {"method": "r²SCAN", "program": "dft", "energy_above_hull_meV_per_atom": 53, "magnetic_order": "none"}, "notes_on_the_results": {"notes": ["The plasma frequency is 4.23 eV in the ab plane and 2.05 along c, with a root mean square of 3.65. On their own k-mesh, these sums have 0.44 states per eV and atom at the Fermi level.", "The resistivity times λ is 14.3 × 10⁻¹⁶ Ω m² in the ab plane and 39.2 along c, with a harmonic mean of 18.2."]}, "run_times": {"this_property": ["r²SCAN single point with band energies, 2 runs (8 atoms, 405 k-points): 16 s (bands at 64 k-points) and 26 s (bands at 150 k-points) on 4 vCPUs (AMD EPYC).", "r²SCAN single point with band energies, 3 runs (8 atoms, 405 k-points): from 11 s (bands at 312 k-points) to 19 s (bands at 320 k-points) on 16 vCPUs (AMD EPYC), summing to 48 s.", "BoltzTraP2, band interpolation and Boltzmann transport, 3 runs (8 atoms, 6 bands): from 4 s (64 irreducible k-points) to 5 s (312 irreducible k-points) on 4 vCPUs (AMD EPYC), summing to 13 s.", "Together these used 16 vCPU-minutes."]}}